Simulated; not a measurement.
{"material": "amorphous Hf₀.₅Ti₀.₅O₁.₇₁N₀.₁₉ on GaN", "family": "amorphous insulators on GaN and silicon carbide", "design": {"channel": "GaN", "host": "Hf", "guest": "Ti", "share": 0.5, "nitrogen": 0.1}, "what": "band alignment of amorphous Hf₀.₅Ti₀.₅O₁.₇₁N₀.₁₉ on GaN(0001)", "method": "The line-up is the mean of 10 stacks in r²SCAN, and the insulator's edges are the median of 6 vibrating cells in dielectric-dependent PBE0. All were quenched with the learned potential PET-MAD. The channel's edges are HSE06's, with spin–orbit coupling. The code is our DFT code, but for the channel's lattice and spin–orbit shift and the permittivity, which are VASP's. The interfaces are abrupt, with no interlayer. A stack has a gap if r²SCAN gives it over 0.3 eV at its one k-point. The others are averaged in, and the barriers are unsound if they are the majority. The optical permittivity is from r²SCAN in VASP.", "check_against_measurements": {"summary": "Barriers for holes were compared with 18 photoemission values from three groups, mostly of simple oxides on GaN. A change of insulator within one group's values was 0.63 eV off, against 1.03 eV for predicting no change, but among the metal oxides alone it was hardly better than predicting no change. Barriers for electrons failed the same check (1.6 eV off, no better than no change), and oxynitrides, the interface's own dipole and the other properties are unchecked.", "properties": {"barrier for holes": {"bar": "missed, with an error in a change of 0.63 eV, where 0.5 was allowed and predicting no change gives 1.03", "least_change_taken_as_resolved": "0.65 eV"}}, "failed": {"barrier for electrons": "an error in a change of 1.63 eV, against a bar of 0.50 and 1.60 for predicting no change"}}, "known_limit": "Against 12 measured cases on GaN and SiC, ten of this method's conduction edges were within about 0.8 eV, as often high as low. MgO's was about 3 eV too low, and that of an oxide of Al and Ti 1.5 eV too high. So a change in the barrier for electrons between insulators was no better than predicting none.", "caveats": ["By our own rule, a cell is partly crystallised if its cations' strongest Bragg peak is over half a perfect crystal's. Glassy ones have 0.15 to 0.4 of it, and some lie between.", "The hybrid's gaps of these glasses can miss those of real films by about 2 eV either way. Silica's is 9.9 eV against a measured 8.9 (Afanas'ev and Stesmans, 2000), and MgO's barriers on GaN are 2.3 eV for holes and 0.1 for electrons, against a measured 1.2 and 2.8 (Supardan and colleagues, 2019)."], "against_photoemission": "This very pair wasn't compared. In the check's HfO₂ on GaN, the barrier for holes is 0.31 eV above the median of 2 series of measurements (whose values span 1.3 eV). In the check's TiO₂ on GaN, the insulator's conduction edge over the channel's valence edge is 0.53 eV above one group's measured value, and the barrier for holes is 0.34 eV above one group's measured value. Nitrogen moves the valence edge, and this design may miss by another amount.", "percent_of_stacks_with_a_gap": 100.0, "channel_gap_ev": 3.154, "values": {"electron_barrier_ev": 0.828, "hole_barrier_ev": 0.324, "insulator_gap_ev": 4.306, "density_g_cm3": 6.417, "optical_permittivity": 4.848}, "standard_errors_of_sampling": {"electron_barrier_ev": 0.079, "hole_barrier_ev": 0.087, "insulator_gap_ev": 0.124, "density_g_cm3": 0.095, "optical_permittivity": 0.081}, "partly_crystallised_but_counted_with_the_rest": {"stacks": "0 of 10", "cells_of_the_glass": "0 of 6"}, "definitions": "The barrier for holes is the channel's valence edge less the insulator's, and that for electrons is the insulator's conduction edge less the channel's. By our own rule, the glass's valence edge passes over one filled level for every 20 anions, which in oxides usually puts it 0.2 to 0.7 eV under the highest, and with nitrogen can put it further. Its conduction edge passes over up to as many empty levels that are spread over fewer than ten atoms.", "run_times": ["r²SCAN and HSE06 on the channel's crystal in our DFT code (4 atoms): 11 s on 16 vCPUs (Intel Xeon).", "melt, quench and vibrations of the glass with PET-MAD, 6 runs (99 atoms): 1,106 to 1,254 s each on 4 vCPUs (Intel Xeon).", "r²SCAN relaxation of the glass in our DFT code, 6 runs (99 atoms): 275 to 883 s each on 16 vCPUs (AMD EPYC, Intel Xeon).", "levels of the glass in our DFT code, once with HSE06 and twice with dielectric-dependent PBE0, 6 runs (99 atoms): 352 to 771 s each on 16 vCPUs (AMD EPYC).", "melt and quench of the insulator on the channel with PET-MAD, 10 runs (287 atoms): 1,051 to 2,146 s each on 16 vCPUs (AMD EPYC, Intel Xeon).", "r²SCAN relaxation of the stack in our DFT code, 10 runs (377 atoms): 441 to 1,042 s each on 16 vCPUs (AMD EPYC, Intel Xeon)."]}